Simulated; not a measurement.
{"formula": "TlScTe2", "space_group": "R-3m", "property": "electronic permittivity and Born charges", "method": {"name": "HSE06 perturbation theory, with the ions held, on the structure from r²SCAN+rVV10", "program": "dft", "known_error": "In our tests of HSE06 on 19 crystals without moments, the electronic permittivity was typically 2% from the measured one, and at worst 35% too low."}, "notes": ["The indices and the reflectance, at normal incidence, hold well below the gap and above the vibrations, and the polarisability is by Clausius and Mossotti's relation. A single permittivity is a mean over directions, and the single index and the reflectance follow from the mean electronic permittivity. The principal indices are listed lowest first, and the birefringence is their spread.", "Tensors have x along a and y in the plane of a and b, and a Born tensor is that of the atom at its site's listed position, with a row for each direction of the field.", "The structure's stability wasn't tested in HSE06.", "The remaining notes are on the crystal's structure and ground state.", "With spin–orbit coupling a gap in r²SCAN+rVV10 is usually too narrow, so it needn't be nearer the real one than the gap without."], "caution": "Some of these results are doubtful; see the notes after them.", "structure": {"cell": {"a": 4.226, "c": 24.138}, "sites": [["Tl", "3a", 0, 0, 0], ["Sc", "3b", 0, 0, 0.5], ["Te", "6c", 0, 0, 0.2349]], "relaxed_in": "r²SCAN+rVV10", "starting_structure": "a calculated one from the Materials Project"}, "values": {"electronic_permittivity": 10.1, "refractive_index": 3.18, "principal_refractive_indices": [3.133, 3.133, 3.277], "birefringence": 0.145, "reflectance_below_the_gap": 0.272, "electronic_polarisability_Å3_per_formula_unit": 22.4, "electronic_permittivity_tensor": [[9.81, 0, 0], [0, 9.81, 0], [0, 0, 10.7]], "born_charges_e": [{"site": "Tl", "mean": 2.33, "tensor": [[1.75, 0, 0], [0, 1.75, 0], [0, 0, 3.49]]}, {"site": "Sc", "mean": 3.69, "tensor": [[4.33, 0, 0], [0, 4.33, 0], [0, 0, 2.4]]}, {"site": "Te", "mean": -3.01, "tensor": [[-3.04, 0, 0], [0, -3.04, 0], [0, 0, -2.95]]}]}, "ground_state": {"method": "r²SCAN+rVV10", "program": "dft", "energy_above_hull_meV_per_atom": 0, "magnetic_order": "none"}, "notes_on_the_results": {"notes": ["Those differ slightly, which adds to the error of any difference between the runs, and can by itself fail a check.", "The field's first k-mesh was too coarse, so HSE06's response is from a finer one.", "Where the gap without exact exchange is narrow or closed, as it is here, HSE06's electronic permittivity can be far off.", "Spin–orbit coupling closes the gap in r²SCAN+rVV10, so these values, which leave it out, may be far off.", "The remaining notes are on the crystal's structure and ground state.", "In r²SCAN+rVV10, a gap as narrow as this crystal's is often half the real one, or less."]}, "run_times": {"this_property": ["HSE06 single point (4 atoms, 64 k-points): 8 s on 16 vCPUs (Intel Xeon).", "HSE06 DFPT permittivity and Born charges with their ground state (4 atoms, 64 k-points): 7.6 min on 16 vCPUs (Intel Xeon).", "r²SCAN DFPT permittivity and Born charges with their ground state (4 atoms, 64 k-points): 57 s on 4 vCPUs (Intel Xeon).", "r²SCAN DFPT permittivity and Born charges with their ground state (4 atoms, 392 k-points, further k-points of its own for the field's response): 48 s on 16 vCPUs (Intel Xeon).", "HSE06 DFPT permittivity and Born charges with their ground state (4 atoms, 256 k-points, further k-points of its own for the field's response): 5.4 min on 32 vCPUs (Intel Xeon).", "Together these used 5.2 vCPU-hours."]}}